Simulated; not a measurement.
{"formula": "Pb4GaSb3O13", "space_group": "R3m", "property": "electric field gradients and quadrupole couplings", "method": {"name": "r²SCAN", "program": "dft", "known_error": "In our tests on 74 crystals, 83 quadrupole couplings of various elements lay typically 10% from the measured ones, and within 25% four times in five, though small ones can be far off."}, "notes": ["The gradients are for atoms at rest. Vzz is the tensor's principal value of largest size. A coupling is the size of eQVzz/h, for the isotope's tabulated quadrupole moment Q (Stone, IAEA, INDC(NDS)-0833, 2021). A site's number counts its element's sites in the structure's order.", "Spin–orbit coupling is left out, which can move the gradients at and beside Pb and Sb. In our tests it moved some heavy elements' by next to nothing, and Bi's in Bi₂Se₃ by over half.", "We haven't compared a gradient at Pb1 and Pb2 with measurement, so the known error doesn't cover it.", "The remaining notes are on the crystal's structure and ground state.", "The gap in r²SCAN is typically 20 to 30% too narrow, by our tests.", "With spin–orbit coupling a gap in r²SCAN is usually too narrow, so it needn't be nearer the real one than the gap without."], "values": {"sites": {"Pb1": {"Vzz_1e21_V_per_m2": -29.1, "asymmetry": 0.0}, "Pb2": {"Vzz_1e21_V_per_m2": -14.4, "asymmetry": 0.37}, "Ga": {"Vzz_1e21_V_per_m2": 0.119, "asymmetry": 0.0, "isotope": "69Ga", "quadrupole_coupling_size_MHz": 0.493, "highest_NQR_line_MHz": 0.247}, "Sb": {"Vzz_1e21_V_per_m2": -13.1, "asymmetry": 0.03, "Vzz_axis": "towards a neighbouring O", "isotope": "121Sb", "quadrupole_coupling_size_MHz": 173, "highest_NQR_line_MHz": 51.8}, "O1": {"Vzz_1e21_V_per_m2": 0.65, "asymmetry": 0.0, "isotope": "17O", "quadrupole_coupling_size_MHz": 0.401, "highest_NQR_line_MHz": 0.12}, "O2": {"Vzz_1e21_V_per_m2": 9.91, "asymmetry": 0.33, "isotope": "17O", "quadrupole_coupling_size_MHz": 6.13, "highest_NQR_line_MHz": 1.8}, "O3": {"Vzz_1e21_V_per_m2": 8.99, "asymmetry": 0.69, "isotope": "17O", "quadrupole_coupling_size_MHz": 5.56, "highest_NQR_line_MHz": 1.55}, "O4": {"Vzz_1e21_V_per_m2": 9.54, "asymmetry": 0.5, "isotope": "17O", "quadrupole_coupling_size_MHz": 5.91, "highest_NQR_line_MHz": 1.7}, "O5": {"Vzz_1e21_V_per_m2": 9.51, "asymmetry": 0.5, "isotope": "17O", "quadrupole_coupling_size_MHz": 5.89, "highest_NQR_line_MHz": 1.69}}}, "structure": {"cell": {"a": 7.444, "c": 17.982}, "sites": [["Pb", "3a", 0, 0, 0], ["Pb", "9b", 0.1643, 0.8357, 0.8365], ["Ga", "3a", 0, 0, 0.5018], ["Sb", "9b", 0.1662, 0.8338, 0.336], ["O", "3a", 0, 0, 0.1261], ["O", "9b", 0.1306, 0.8694, 0.4415], ["O", "9b", 0.132, 0.868, 0.6928], ["O", "9b", 0.2007, 0.7993, 0.2296], ["O", "9b", 0.203, 0.797, 0.9801]], "relaxed_in": "r²SCAN", "starting_structure": "a calculated one from the Materials Project"}, "ground_state": {"method": "r²SCAN", "program": "dft", "energy_above_hull_meV_per_atom": 0, "magnetic_order": "none"}, "notes_on_the_results": {"notes": ["Among the atoms of Sb, Vzz lies along 3 different directions.", "By Löwdin's projections, Sb's p orbital along the axis of Vzz holds 0.60 electrons, and the two across it 0.58 each on average. These counts move charge from anions to cations, so they compare only between sites with like neighbours, and to about 0.03 electron. In our tests an imbalance of under 0.2 electron followed the gradient poorly."]}, "run_times": {"this_property": ["r²SCAN single point with electric field gradients (21 atoms, 5×5×5 k-mesh): 33 s on 4 vCPUs (Intel Xeon).", "r²SCAN single point (21 atoms, 5×5×5 k-mesh): 44 s on 4 vCPUs (Intel Xeon).", "Together these used 5.1 vCPU-minutes."]}}